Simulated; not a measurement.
{"formula": "CsAlO2", "space_group": "Fd-3m", "property": "Seebeck coefficient against doping and temperature", "of": {"carriers": "electrons"}, "method": {"name": "Boltzmann equation at a constant relaxation time, on r²SCAN's bands with spin–orbit coupling", "program": "The DFT code and BoltzTraP2 26.3.1", "known_error": "In our only tests with gaps over 1 eV in r²SCAN, on three oxides and TiCoSb, whose gaps reach 2.2 eV, it fell short of all 14 measured coefficients, typically by a third."}, "notes": ["BoltzTraP2 interpolated the bands from 76 k-points that symmetry leaves distinct, and misses further points near the edges by about 1 meV.", "Each mass is that of one parabolic band with as many electrons and the same conductivity or Seebeck coefficient.", "While one sign of carrier conducts, the coefficient depends on how the relaxation time changes with energy, and not on its length. The second set of values has scattering in proportion to the density of states, which in doped crystals missed measurements by more, nearly always falling short, and sometimes had the wrong sign.", "Doping only moves the Fermi level in the static crystal's bands, which is crude at 10²¹ per cm³. Phonon drag and polarons are left out, and whether the crystal can be so doped or so heated isn't calculated.", "The remaining notes are on the crystal's structure and ground state.", "The gap in r²SCAN is typically 20 to 30% too narrow, by our tests."], "values": {"net_doping_per_cm3": [1e+18, 1e+19, 1e+20, 1e+21], "seebeck_coefficient_microvolt_per_K": {"300 K": [-360, -175, -61, -84], "600 K": [-478, -288, -166, -135], "900 K": [-619, -426, -269, -173]}, "seebeck_coefficient_with_scattering_by_density_of_states_microvolt_per_K": {"300 K": [-311, -134, -13, 39], "600 K": [-401, -209, -47, 57], "900 K": [-479, -284, -106, 24]}, "conductivity_over_relaxation_time_1e18_per_ohm_m_s": {"300 K": [0.078, 0.77, 7.0, 44], "600 K": [0.071, 0.7, 6.0, 37], "900 K": [0.053, 0.52, 4.6, 32]}, "fermi_level_above_the_conduction_band_bottom_eV": {"300 K": [-0.04, 0.03, 0.2, 0.38], "600 K": [-0.15, -0.02, 0.15, 0.35], "900 K": [-0.31, -0.12, 0.07, 0.3]}, "conductivity_mass_in_electron_masses": {"300 K": [0.36, 0.37, 0.4, 0.64], "600 K": [0.39, 0.4, 0.47, 0.76], "900 K": [0.54, 0.54, 0.61, 0.88]}, "seebeck_mass_in_electron_masses": {"300 K": [0.35, 0.36, 0.45, 2.9], "600 K": [0.44, 0.46, 0.76, 2.6], "900 K": [0.88, 0.91, 1.2, 2.5]}, "highest_power_factor_over_relaxation_time_1e10_W_per_m_K2_s": {"300 K": 31, "600 K": 68, "900 K": 96}, "doping_at_that_power_factor_per_cm3": {"300 K": 1e+21, "600 K": 1e+21, "900 K": 1e+21}, "seebeck_coefficient_at_that_power_factor_microvolt_per_K": {"300 K": -84, "600 K": -135, "900 K": -173}, "with_a_coefficient_of_at_least_100_microvolt_per_K": {"highest_power_factor_over_relaxation_time_1e10_W_per_m_K2_s": {"300 K": 2.5}, "doping_at_that_power_factor_per_cm3": {"300 K": 2e+19}, "seebeck_coefficient_at_that_power_factor_microvolt_per_K": {"300 K": -130}}, "gap_of_these_bands_eV": 5.37}, "structure": {"origin_choice": 2, "cell": {"a": 8.126}, "sites": [["Cs", "8a", 0.125, 0.125, 0.125], ["Al", "8b", 0.375, 0.375, 0.375], ["O", "16d", 0.5, 0.5, 0.5]], "relaxed_in": "r²SCAN", "starting_structure": "a measured one from the Crystallography Open Database"}, "ground_state": {"method": "r²SCAN", "program": "dft", "energy_above_hull_meV_per_atom": 0, "magnetic_order": "none"}, "notes_on_the_results": {"notes": ["The bands have a gap of 5.37 eV, against a gap of 5.36 eV without spin–orbit coupling.", "Within 0.3 eV of their bottom, the conduction bands have minima at Γ (one valley) and at a point near k = (0.69, 0, 0) (6 valleys, 0.28 eV higher). Here k is in the reciprocal axes of the conventional cell. Valleys with a barrier of under 15 meV between them count as one.", "The highest power factor is sought among the dopings of 10¹⁷ to 10²¹ per cm³ that give the coefficient the carriers' own sign, and leave the Fermi level within 0.5 eV of the gap. At 300, 600 and 900 K it is still rising at one of those limits. At 300 K its coefficient is under 100 μV/K in size, so the carriers' own conduction of heat would leave a poor thermoelectric."]}, "run_times": {"this_property": ["r²SCAN+SOC single point with band energies, 2 runs (8 atoms, 4×4×4 k-mesh): 6 s (bands at 10 k-points) and 9 s (bands at 20 k-points) on 4 vCPUs (AMD EPYC).", "r²SCAN+SOC single point with band energies (8 atoms, 4×4×4 k-mesh, bands at 78 k-points): 9 s on 16 vCPUs (AMD EPYC).", "BoltzTraP2, band interpolation and Boltzmann transport (8 atoms, 10 bands, 76 irreducible k-points): 6 s on 4 vCPUs (Intel Xeon).", "BoltzTraP2, band interpolation and search for valleys (8 atoms, 10 bands, 76 irreducible k-points): 3 s on 4 vCPUs (Intel Xeon).", "Together these used 4.0 vCPU-minutes."]}}